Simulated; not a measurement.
{"series": "Bi in place of Co at the dislocations of Co", "what_changes": "the dislocation", "about": "These values are gathered from the members' own records, and the series may have further members that aren't given here. A pair of members is compared in the methods that have both. The methods disagree on it if two put it in opposite orders, each by more than any stated margin, and it's otherwise too close to tell if one is within that margin. Signs are counted likewise. A percentage is null where the mean size is within the margin. Agreement between methods doesn't show that they're right.", "quantities": [{"quantity": "the binding energy at the best place found, in eV (positive for attraction)", "methods_and_checks": ["Plane-wave PAW DFT, on periodic arrays of dislocations 1 to 4 nm apart. PBEsol relaxed the structures, or RPBE those of Fe, Co and Ni, and the other methods are single points. This kind of calculation narrowly missed its check against measurements. r²SCAN gave 9 of 13 bindings within a factor of 1.5 (median error 18%), while H in Al, N in Fe, O in Ta and Ag in Al were 36 to 70% too weak. Differences between like cases had 13 of 16 signs right, but a median error of 53%, where 50% was allowed. That covers only the hosts Al, Fe, Ni, Cu, Ag, Ta and W."], "members": [{"member": "basal ⟨a⟩ edge dislocation", "note": "Its record lists doubts.", "r²SCAN": 0.5}, {"member": "prismatic ⟨a⟩ edge dislocation", "note": "Its record lists doubts."}]}]}